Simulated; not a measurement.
{"material": "Pm-3m TbHg(110) on Pnma Ni₂Si(100)", "family": "joints between two conductors", "design": {"substrate": "Ni2Si", "film": "TbHg", "fit": 1}, "method": "One abrupt interface between two stoichiometric slabs in vacuum, at 0 K, with the film strained to the substrate. Each crystal was relaxed beforehand in r²SCAN+rVV10 in VASP. The learned potential PET-MAD ranked its faces and endings, and with D3 chose the arrangement, and but for a ferromagnet set the film's thinning and inner displacements and each slab's far face, which DFT holds as they are. r²SCAN+rVV10 in our DFT code (PAW, 480 eV, dipole correction) relaxed up to 6 Å on each side of the interface, and the same atoms of each slab alone, for up to three pairs of endings. The values are those of the pair with the highest work of separation less what its two cuts cost in the potential.", "check_against_measurements": {"summary": "The works were compared with published values for 30 pairs. The 6 pairs of solid elements, whose values rest on estimated surface energies, were 0.27 J/m² off (root mean square), but the 24 of a metal on a carbide, nitride or boride, mostly measured as liquid drops and then raised by 28% (the median by which the solid metals' calculated surface energies exceed their liquids' measured surface tensions), were 1.3 J/m² too high on average, and their differences hardly beat predicting none (1.15 against 1.26 J/m²). The work functions of 41 faces, nearly all of elements, were 0.31 eV off, and 0.11 eV too low on average. Works between other compounds, and the distance, are unchecked. About a fifth of the library was added after this comparison: most of its magnets, ordered alloys and semimetals, every crystal of over 24 atoms, and those with Pr, Nd or a noble gas.", "properties": {"work of separation": {"bar": "missed, with an error in a change of 1.18 J/m², against a bar of 0.45 and 1.44 for predicting no change", "least_change_taken_as_resolved": "1.45 J/m²"}, "contact potential": {"bar": "missed, with an error in a change of 0.41 eV, against a bar of 0.30 and 0.82 for predicting no change", "least_change_taken_as_resolved": "0.45 eV"}}}, "known_limit": "Where our DFT code holds a lanthanide's 4f shell in the core, it uses pslibrary's PAW files with an added f projector. That projector was set by agreement with VASP, so a repeat in VASP isn't wholly independent. Where a line on other endings gives only their values, their warnings weren't printed. Such an ending may have a field, charge in its bands, next to no gap or rearranged atoms, as about half of those in a test of junctions did.", "warnings": ["The 4f electrons of Tb are held in the core, as for a trivalent atom.", "Nothing tests whether the two crystals would react, or whether this interface could be grown. Other faces, endings or oxygen contents can give very different values."], "caution": "Some of these results are doubtful; see the notes after them.", "substrate": {"formula": "Ni2Si", "space_group": "Pnma", "lattice_lengths_A": [4.913, 3.698, 6.996], "face": "(100)", "cells_in_the_ending": 1, "outer_planes_before_relaxing": "Ni, Ni at 0.4 Å, NiSi at 1.1 Å, NiSi at 1.7 Å", "bare_work_function_eV": 4.57}, "film": {"formula": "TbHg", "space_group": "Pm-3m", "lattice_lengths_A": [3.695, 3.695, 3.695], "face": "(110)", "cells_in_the_ending": 1, "outer_planes_before_relaxing": "TbHg, TbHg at 2.6 Å", "bare_work_function_eV": 3.71}, "fit": "4 cells of TbHg(110) on 3 of Ni₂Si(100), with [001] along [010], in 77.6 Å² and 130 atoms; the film is strained by +0.4% and +0.1% in the plane and +0.0% along its normal", "values": {"work_of_separation_J_per_m2": 3.37, "shortest_distance_across_A": 2.5, "contact_potential_eV": -0.86}, "standard_errors": {}, "definitions": {"work_of_separation_J_per_m2": "The energy to part the interface into two relaxed slabs, with the film still strained.", "shortest_distance_across_A": "The shortest distance between an atom of the substrate and one of the film.", "contact_potential_eV": "The film's work function less the substrate's, on the bare faces that join."}, "search": ["the learned potential PET-MAD, with D3's dispersion, relaxed 30 placings of 3 pairs of endings, and has a work of separation of 3.51 J/m² for this one", "Ni₂Si ends, before relaxing and in one cell of its face, in Ni, Ni at 0.4 Å, NiSi at 1.1 Å, NiSi at 1.7 Å", "TbHg ends, before relaxing and in one cell of its face, in TbHg, TbHg at 2.6 Å", "the potential has no spin, and was given Y in place of Tb"], "other_endings": ["in the same DFT with Ni₂Si ending in Ni, NiSi at 0.7 Å, NiSi at 1.3 Å, Ni at 2.0 Å, which ranks 0.12 J/m² behind: contact potential −1.12 eV and work of separation 3.15 J/m²", "in the same DFT with Ni₂Si ending in NiSi, NiSi at 0.7 Å, Ni at 1.4 Å, Ni at 1.8 Å, which ranks 0.52 J/m² behind: contact potential −0.93 eV and work of separation 2.85 J/m²"], "bonding": "shortest distance across 2.50 Å (Tb–Ni, the film's atom first); contacts within 1.17 times their covalent radii and 0.7 Å of both atoms' shortest: Tb–Ni 21.9 per nm² at 2.50–3.17 Å, Hg–Ni 11.6 per nm² at 2.57–2.80 Å, Tb–Si 9.0 per nm² at 2.91–3.21 Å", "structure": {"cell_A": [[3.698, 0.0, 0.0], [0.0, 20.988, 0.0], [0.0, 0.0, 38.4]], "symbols": "Ni Si Si Ni Ni Ni Ni Si Si Ni Ni Ni Ni Si Si Ni Ni Ni Ni Si Si Ni Ni Ni Ni Si Si Ni Ni Ni Ni Si Si Ni Ni Ni Ni Si Si Ni Ni Ni Ni Si Si Ni Ni Ni Ni Si Si Ni Ni Ni Ni Si Si Ni Ni Ni Ni Si Si Ni Ni Ni Ni Si Si Ni Ni Ni Ni Si Si Ni Ni Ni Ni Si Si Ni Ni Ni Ni Si Si Ni Ni Ni Tb Hg Tb Hg Tb Hg Tb Hg Tb Hg Tb Hg Tb Hg Tb Hg Tb Hg Tb Hg Tb Hg Tb Hg Tb Hg Tb Hg Tb Hg Tb Hg Tb Hg Tb Hg Tb Hg Tb Hg", "substrate_atoms": 90, "positions_from_the_learned_potential_A": [[0.92, 0.46, 7.55], [0.92, 2.73, 7.63], [2.77, 6.28, 8.01], [2.77, 3.98, 8.14], [2.77, 1.61, 8.7], [0.93, 5.44, 9.1], [0.92, 3.05, 9.9], [0.93, 0.75, 9.86], [2.77, 4.26, 10.41], [2.77, 6.56, 10.49], [2.77, 1.97, 11.2], [0.92, 4.97, 11.6], [0.92, 0.42, 12.17], [0.92, 2.7, 12.38], [2.77, 6.2, 12.78], [2.77, 3.92, 12.97], [2.77, 1.44, 13.62], [0.92, 5.46, 14.02], [0.93, 3.04, 14.65], [0.93, 0.76, 14.85], [2.78, 4.24, 15.31], [2.77, 6.53, 15.36], [2.77, 2.01, 16.05], [0.93, 4.97, 16.54], [0.92, 0.36, 17.13], [0.93, 2.61, 17.54], [2.77, 6.23, 17.72], [2.77, 3.89, 17.8], [2.77, 1.42, 18.44], [0.92, 7.21, 19.07], [0.92, 7.45, 7.55], [0.92, 9.73, 7.63], [2.77, 13.28, 8.01], [2.77, 10.98, 8.14], [2.77, 8.61, 8.7], [0.93, 12.43, 9.1], [0.92, 10.05, 9.9], [0.93, 7.74, 9.86], [2.77, 11.26, 10.41], [2.77, 13.55, 10.49], [2.77, 8.96, 11.2], [0.92, 11.97, 11.6], [0.92, 7.41, 12.17], [0.92, 9.7, 12.38], [2.77, 13.19, 12.78], [2.77, 10.91, 12.97], [2.77, 8.47, 13.56], [0.92, 12.53, 14.02], [0.93, 10.07, 14.64], [0.93, 7.74, 14.62], [2.78, 11.28, 15.28], [2.77, 13.55, 15.47], [2.77, 9.03, 15.94], [0.93, 12.01, 16.44], [0.92, 7.46, 16.8], [0.92, 9.73, 17.25], [2.78, 13.31, 17.87], [2.77, 10.97, 17.83], [2.77, 8.54, 18.31], [0.93, 12.39, 18.82], [0.92, 14.45, 7.55], [0.92, 16.73, 7.63], [2.77, 20.28, 8.01], [2.77, 17.97, 8.14], [2.77, 15.61, 8.7], [0.93, 19.43, 9.1], [0.92, 17.04, 9.9], [0.93, 14.74, 9.86], [2.77, 18.25, 10.41], [2.77, 20.55, 10.49], [2.77, 15.96, 11.2], [0.92, 18.96, 11.6], [0.92, 14.41, 12.17], [0.92, 16.69, 12.38], [2.77, 20.19, 12.78], [2.77, 17.91, 12.97], [2.77, 15.43, 13.57], [0.92, 19.54, 14.0], [0.93, 17.06, 14.61], [0.92, 14.76, 14.8], [2.78, 18.28, 15.22], [2.77, 20.55, 15.5], [2.77, 16.0, 15.94], [0.93, 19.02, 16.37], [0.93, 14.43, 17.09], [0.93, 16.7, 17.36], [2.77, 20.17, 17.9], [2.78, 17.92, 17.56], [2.78, 15.6, 18.31], [0.93, 18.9, 18.77], [0.92, 4.81, 30.82], [2.76, 2.19, 30.85], [0.92, 2.19, 28.23], [2.77, 4.82, 28.25], [0.92, 4.82, 25.63], [2.77, 2.2, 25.63], [0.92, 2.26, 23.15], [2.77, 4.84, 22.79], [0.93, 4.79, 19.79], [2.77, 2.49, 20.77], [0.92, 20.55, 30.82], [2.76, 17.93, 30.85], [0.92, 17.93, 28.23], [2.77, 20.56, 28.25], [0.92, 20.56, 25.63], [2.77, 17.94, 25.63], [0.93, 17.97, 22.87], [2.77, 20.58, 22.96], [0.92, 0.04, 20.19], [2.78, 17.71, 20.36], [0.92, 15.3, 30.82], [2.76, 12.68, 30.85], [0.92, 12.68, 28.23], [2.77, 15.31, 28.25], [0.92, 15.31, 25.63], [2.77, 12.69, 25.63], [0.92, 12.64, 23.08], [2.77, 15.3, 22.98], [0.92, 15.03, 20.14], [2.77, 12.42, 20.72], [0.92, 10.06, 30.82], [2.76, 7.44, 30.85], [0.92, 7.43, 28.23], [2.77, 10.06, 28.25], [0.92, 10.07, 25.63], [2.77, 7.44, 25.63], [0.92, 7.38, 23.16], [2.77, 10.0, 22.96], [0.92, 9.89, 20.16], [2.77, 7.36, 20.86]], "relaxed_positions_A": [[0.92, 0.46, 7.55], [0.92, 2.73, 7.63], [2.77, 6.28, 8.01], [2.77, 3.98, 8.14], [2.77, 1.61, 8.7], [0.93, 5.44, 9.1], [0.92, 3.05, 9.9], [0.93, 0.75, 9.86], [2.77, 4.26, 10.41], [2.77, 6.56, 10.49], [2.77, 1.97, 11.2], [0.92, 4.97, 11.6], [0.92, 0.42, 12.17], [0.92, 2.7, 12.38], [2.77, 6.2, 12.78], [2.77, 3.92, 12.97], [2.77, 1.4, 13.67], [0.92, 5.51, 14.05], [0.92, 3.06, 14.63], [0.92, 0.8, 14.97], [2.77, 4.25, 15.31], [2.77, 6.53, 15.41], [2.77, 2.06, 16.1], [0.92, 4.94, 16.56], [0.92, 0.34, 17.21], [0.92, 2.61, 17.61], [2.77, 6.23, 17.76], [2.77, 3.9, 17.87], [2.77, 1.42, 18.49], [0.92, 7.18, 19.17], [0.92, 7.45, 7.55], [0.92, 9.73, 7.63], [2.77, 13.28, 8.01], [2.77, 10.98, 8.14], [2.77, 8.61, 8.7], [0.93, 12.43, 9.1], [0.92, 10.05, 9.9], [0.93, 7.74, 9.86], [2.77, 11.26, 10.41], [2.77, 13.55, 10.49], [2.77, 8.96, 11.2], [0.92, 11.97, 11.6], [0.92, 7.41, 12.17], [0.92, 9.7, 12.38], [2.77, 13.19, 12.78], [2.77, 10.91, 12.97], [2.77, 8.44, 13.59], [0.92, 12.59, 14.05], [0.92, 10.09, 14.63], [0.92, 7.78, 14.72], [2.77, 11.29, 15.27], [2.77, 13.55, 15.53], [2.77, 9.06, 16.0], [0.92, 11.96, 16.47], [0.92, 7.44, 16.88], [0.92, 9.7, 17.34], [2.77, 13.25, 17.88], [2.77, 10.93, 17.9], [2.77, 8.51, 18.38], [0.92, 12.4, 18.9], [0.92, 14.45, 7.55], [0.92, 16.73, 7.63], [2.77, 20.28, 8.01], [2.77, 17.97, 8.14], [2.77, 15.61, 8.7], [0.93, 19.43, 9.1], [0.92, 17.04, 9.9], [0.93, 14.74, 9.86], [2.77, 18.25, 10.41], [2.77, 20.55, 10.49], [2.77, 15.96, 11.2], [0.92, 18.96, 11.6], [0.92, 14.41, 12.17], [0.92, 16.69, 12.38], [2.77, 20.19, 12.78], [2.77, 17.91, 12.97], [2.77, 15.4, 13.61], [0.92, 19.6, 14.05], [0.92, 17.08, 14.6], [0.92, 14.8, 14.91], [2.77, 18.28, 15.24], [2.77, 20.55, 15.57], [2.77, 16.05, 15.98], [0.92, 18.96, 16.43], [0.92, 14.41, 17.16], [0.92, 16.67, 17.46], [2.77, 20.16, 17.93], [2.77, 17.9, 17.67], [2.77, 15.55, 18.35], [0.92, 18.9, 18.88], [0.92, 4.79, 30.91], [2.77, 2.17, 30.94], [0.93, 2.17, 28.32], [2.77, 4.8, 28.34], [0.92, 4.8, 25.71], [2.77, 2.18, 25.71], [0.92, 2.27, 23.21], [2.77, 4.84, 22.83], [0.92, 4.78, 19.89], [2.77, 2.48, 20.83], [0.92, 20.53, 30.91], [2.77, 17.91, 30.94], [0.93, 17.91, 28.32], [2.77, 20.54, 28.34], [0.92, 20.54, 25.71], [2.77, 17.92, 25.71], [0.92, 18.0, 22.94], [2.77, 20.62, 23.03], [0.92, 0.03, 20.28], [2.77, 17.73, 20.47], [0.92, 15.29, 30.91], [2.77, 12.66, 30.94], [0.93, 12.66, 28.32], [2.77, 15.29, 28.34], [0.92, 15.3, 25.71], [2.77, 12.67, 25.71], [0.92, 12.64, 23.15], [2.77, 15.31, 23.0], [0.92, 15.08, 20.25], [2.77, 12.43, 20.8], [0.92, 10.04, 30.91], [2.77, 7.42, 30.94], [0.93, 7.42, 28.32], [2.77, 10.04, 28.34], [0.92, 10.05, 25.71], [2.77, 7.43, 25.71], [0.92, 7.38, 23.22], [2.77, 10.02, 22.97], [0.92, 9.89, 20.25], [2.77, 7.38, 20.94]], "largest_force_eV_per_A": 0.017}, "notes_on_the_results": {"warnings": ["The interface has rearranged, moving an atom of Ni in Ni₂Si by 1.6 Å. The work includes that, and another search could end elsewhere."]}, "run_times": ["structure search with the learned potential PET-MAD and D3 (130 atoms): 222 s on 16 vCPUs (AMD EPYC).", "r²SCAN+rVV10 relaxation of a slab in our DFT code, 7 runs (40 to 130 atoms): 45 to 1,383 s each on 16 vCPUs (AMD EPYC, Intel Xeon).", "r²SCAN+rVV10 single point of a slab in our DFT code, 7 runs (40 to 130 atoms): 130 to 558 s each on 16 vCPUs (AMD EPYC, Intel Xeon)."]}